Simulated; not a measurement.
{"formula": "C14H12F2N2O3", "space_group": "P-1", "property": "band gap", "method": {"name": "HSE06, without phonons or spin–orbit coupling, but for the values that name the coupling", "program": "dft", "known_error": "In our tests on crystals of molecules or rare-gas atoms, HSE06's gap was 2 to 4.6 eV narrower than our G₀W₀'s and 3.8 narrower than one measured band gap, though 0.3 above one edge of absorption."}, "notes": ["HSE06's band edges were sought on its k-mesh, at points where the ground state's bands lie at or near their edges, and where its own levels pointed to a narrower gap. So a place that symmetry doesn't fix is usually taken from those bands, and is only rough.", "Coordinates of k are in the reciprocal axes of the conventional cell."], "values": {"band_gap_eV": 4.15, "gap_type": "indirect, but nearly direct", "valence_top_at": "zone-boundary point k = (0.5, 0, −0.5)", "conduction_bottom_at": "near k = (0.33, 0.44, 0.56)", "least_direct_gap_eV": 4.16, "least_direct_gap_at": "zone-boundary point k = (0, 0.5, 0.5)", "band_gap_with_spin_orbit_eV": 4.15}, "structure": {"cell": {"a": 6.542, "b": 9.35, "c": 11.635, "alpha": 66.03, "beta": 84.68, "gamma": 76.06}, "sites": [["C", "2i", 0.0143, 0.1773, 0.1053], ["C", "2i", 0.0548, 0.0846, 0.8032], ["C", "2i", 0.0738, 0.0186, 0.187], ["C", "2i", 0.1674, 0.7633, 0.9673], ["C", "2i", 0.2393, 0.0268, 0.8738], ["C", "2i", 0.2685, 0.2928, 0.4623], ["C", "2i", 0.2843, 0.4506, 0.7978], ["C", "2i", 0.2959, 0.8664, 0.9558], ["C", "2i", 0.3247, 0.2313, 0.3719], ["C", "2i", 0.3127, 0.8147, 0.5729], ["C", "2i", 0.3722, 0.7509, 0.4826], ["C", "2i", 0.4145, 0.3044, 0.5365], ["C", "2i", 0.4392, 0.3867, 0.7112], ["C", "2i", 0.4622, 0.8238, 0.6457], ["H", "2i", 0.0057, 0.2105, 0.7429], ["H", "2i", 0.0955, 0.5619, 0.1131], ["H", "2i", 0.2198, 0.9763, 0.2396], ["H", "2i", 0.1465, 0.8566, 0.5869], ["H", "2i", 0.177, 0.4115, 0.6253], ["H", "2i", 0.2026, 0.229, 0.3162], ["H", "2i", 0.2539, 0.5286, 0.9947], ["H", "2i", 0.2562, 0.7401, 0.4283], ["H", "2i", 0.3553, 0.5713, 0.1017], ["H", "2i", 0.3398, 0.1071, 0.8659], ["H", "2i", 0.4388, 0.8194, 1.0117], ["H", "2i", 0.4136, 0.873, 0.7162], ["O", "2i", 0.0924, 0.4698, 0.7804], ["O", "2i", 0.3697, 0.4712, 0.8803], ["O", "2i", 0.3699, 0.6493, 0.2723], ["N", "2i", 0.2191, 0.5956, 0.0507], ["N", "2i", 0.3353, 0.3707, 0.6235], ["F", "2i", 0.0622, 0.3454, 0.4827], ["F", "2i", 0.1383, 0.2793, 0.0924]], "relaxed_in": "r²SCAN+rVV10", "starting_structure": "a measured one from the Crystallography Open Database"}, "ground_state": {"method": "r²SCAN+rVV10", "program": "dft", "energy_above_hull_meV_per_atom": 252, "band_gap_eV": 3.31, "magnetic_order": "none"}, "notes_on_the_results": {"notes": ["Spin–orbit coupling doesn't change the gap in r²SCAN on this structure, and so is taken not to change HSE06's.", "The remaining notes are on the crystal's structure and ground state.", "Its volume ends 8% smaller than in the measured structure from which it began. The calculation leaves out thermal and zero-point expansion."]}, "run_times": {"this_property": ["HSE06 single point with band energies (66 atoms, 12 k-points, bands at 7 k-points): 38 s on 32 vCPUs (Intel Xeon).", "r²SCAN single point, 2 runs (66 atoms): 7 s (24 k-points) and 43 s (72 k-points) on 16 vCPUs.", "r²SCAN single point with band energies, 2 runs (66 atoms, 24 k-points): 20 s (bands at 104 k-points) and 54 s (bands at 60 k-points) on 16 vCPUs.", "r²SCAN+SOC single point with band energies (66 atoms, 24 k-points, with a search for the band edges over many further k-points): 80 s on 16 vCPUs (Intel Xeon).", "Together these used 75 vCPU-minutes.", "Of these, the runs added for a study of the band edges with spin–orbit coupling (methods run: r²SCAN, r²SCAN+SOC) used 54 vCPU-minutes.", "A calculation may also rest on runs that weren't added for it."]}}